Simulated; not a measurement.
{"formula": "NH4(HBr)Br", "space_group": "Imm2", "property": "band gap", "method": {"name": "HSE06, without phonons or spin–orbit coupling, but for the values that name the coupling", "program": "dft", "known_error": "In our tests on crystals of molecules or rare-gas atoms, HSE06's gap was 2 to 4.6 eV narrower than our G₀W₀'s and 3.8 narrower than one measured band gap, though 0.3 above one edge of absorption."}, "notes": ["Coordinates of k are in the reciprocal axes of the conventional cell."], "values": {"band_gap_eV": 5.71, "gap_type": "indirect, but nearly direct", "valence_top_at": "zone-boundary point k = (0.5, 0.5, 0)", "conduction_bottom_at": "Γ", "least_direct_gap_eV": 5.74, "least_direct_gap_at": "Γ", "band_gap_with_spin_orbit_eV": 5.64}, "structure": {"cell": {"a": 5.795, "b": 6.038, "c": 7.156}, "sites": [["N", "2a", 0, 0, 0], ["H", "2b", 0, 0.5, 0.0401], ["H", "4c", 0.1454, 0, 0.0832], ["H", "4d", 0, 0.1388, 0.9163], ["Br", "2b", 0, 0.5, 0.2513], ["Br", "2b", 0, 0.5, 0.7588]], "relaxed_in": "r²SCAN+rVV10", "starting_structure": "a calculated one from the Alexandria database"}, "ground_state": {"method": "r²SCAN+rVV10", "program": "dft", "energy_above_hull_meV_per_atom": 8, "band_gap_eV": 5.03, "magnetic_order": "none"}, "notes_on_the_results": {"notes": ["The gap with spin–orbit coupling is HSE06's, less the 0.07 eV that the coupling takes from the gap in r²SCAN on this structure."]}, "run_times": {"this_property": ["HSE06 single point with band energies, 2 runs (8 atoms, 45 k-points): 5 s (bands at 1 k-point) and 6 s (bands at 4 k-points) on 16 vCPUs (Intel Xeon).", "r²SCAN single point, 2 runs (8 atoms): 5 s (4×4×4 k-mesh) and 8 s (288 k-points) on 4 vCPUs (Intel Xeon).", "r²SCAN single point with band energies, 2 runs (8 atoms, 4×4×4 k-mesh): 7 s (bands at 17 k-points) and 13 s (bands at 96 k-points) on 4 vCPUs (Intel Xeon).", "r²SCAN+SOC single point with band energies (8 atoms, 4×4×4 k-mesh, with a search for the band edges over many further k-points): 9 s on 16 vCPUs (Intel Xeon).", "Together these used 7.5 vCPU-minutes.", "Of these, the runs added for a study of the band edges with spin–orbit coupling (methods run: r²SCAN, r²SCAN+SOC) used 4.6 vCPU-minutes.", "A calculation may also rest on runs that weren't added for it."]}}